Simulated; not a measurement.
{"formula": "CaAgBiS3", "space_group": "P2_1/m", "property": "band gap under pressure", "method": {"name": "r²SCAN, from cells of slightly less and more volume with the shape and atoms relaxed, at 0 K", "program": "dft", "known_error": "In our tests of r²SCAN on nine mostly stiff crystals without moments, the gap's dE/d ln V was on average 1.0 eV from the measured one and its dE/dP 7 meV per GPa, though a soft crystal's error per GPa can be many times that."}, "notes": ["The slopes leave out spin–orbit coupling, which can change them.", "The remaining notes are on the crystal's structure and ground state.", "r²SCAN puts Cu's and Ag's filled d levels too high, so such a compound's gap is typically 0.6 to 1.1 eV too narrow, and can close.", "With spin–orbit coupling a gap in r²SCAN is usually too narrow, so it needn't be nearer the real one than the gap without."], "values": {"gap_slope_with_pressure_meV_per_GPa": 43.8, "gap_slope_with_log_volume_eV": -1.98, "least_direct_gap_slope_with_log_volume_eV": -2.42, "hydrostatic_bulk_modulus_GPa": 45.1}, "structure": {"cell": {"a": 8.244, "b": 3.981, "c": 8.778, "beta": 102.09}, "sites": [["Ag", "2e", 0.0972, 0.25, 0.0843], ["Ca", "2e", 0.186, 0.25, 0.7346], ["Bi", "2e", 0.6709, 0.25, 0.6654], ["S", "2e", 0.0979, 0.25, 0.3795], ["S", "2e", 0.5812, 0.25, 0.3478], ["S", "2e", 0.754, 0.25, 0.0151]], "relaxed_in": "r²SCAN", "starting_structure": "a calculated one from the Alexandria database"}, "ground_state": {"method": "r²SCAN", "program": "dft", "energy_above_hull_meV_per_atom": 97, "band_gap_eV": 1.55, "band_gap_with_spin_orbit_eV": 0.81, "magnetic_order": "none"}, "notes_on_the_results": {"notes": ["With 2% less and more volume (steps of 0.02 in ln V), and the shape and atoms relaxed, the pressure changes by +0.99 and −0.81 GPa, which is a bulk modulus of 45.1 GPa. Each 1% of volume changes a by 0.60%, b by 0.21% and c by 0.16%, and the angles too.", "The r²SCAN gap changes by +37 meV when squeezed and by −42 meV when stretched, so dE/d ln V is −1.98 eV and dE/dP is 43.8 meV per GPa.", "The least direct gap changes by +47 meV when squeezed and by −50 meV when stretched, so its dE/d ln V is −2.42 eV and its dE/dP is 53.5 meV per GPa."]}, "run_times": {"this_property": ["r²SCAN relaxation in a fixed cell, 7 runs (12 atoms, 150 k-points): from 18 s (5 steps) to 36 s (8 steps) on 16 vCPUs (AMD EPYC), summing to 2.8 min.", "r²SCAN single point with band energies, 2 runs (12 atoms, 36 k-points, bands at 63 k-points): 9 to 10 s each on 16 vCPUs (AMD EPYC).", "r²SCAN single point with band energies (12 atoms, 36 k-points, bands at 47 k-points): 21 s on 4 vCPUs (AMD EPYC).", "Together these used 52 vCPU-minutes."]}}